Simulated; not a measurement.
{"material": "amorphous Mg₀.₉Al₀.₁O₁.₀₅ on GaN", "family": "amorphous insulators on GaN and silicon carbide", "design": {"channel": "GaN", "host": "Mg", "guest": "Al", "share": 0.1, "nitrogen": 0}, "what": "one cell of amorphous Mg₀.₉Al₀.₁O₁.₀₅", "formula": "Al6Mg58O67", "method": "Quenched from the melt with the learned potential PET-MAD, which also gave the vibrations, and relaxed with its cell in r²SCAN (our DFT code). The gap with vibrations is from one snapshot, so its difference from the gap at rest is noisy. A gap is at Γ. It passes over one filled level for every 20 anions, and up to as many empty ones that are spread over fewer than ten atoms. The optical permittivity is from r²SCAN in VASP.", "check_against_measurements": {"summary": "Barriers for holes were compared with 18 photoemission values from three groups, mostly of simple oxides on GaN. A change of insulator within one group's values was 0.63 eV off, against 1.03 eV for predicting no change, but among the metal oxides alone it was hardly better than predicting no change. Barriers for electrons failed the same check (1.6 eV off, no better than no change), and oxynitrides, the interface's own dipole and the other properties are unchecked.", "properties": {"barrier for holes": {"bar": "missed, with an error in a change of 0.63 eV, where 0.5 was allowed and predicting no change gives 1.03", "least_change_taken_as_resolved": "0.65 eV"}}, "failed": {"barrier for electrons": "an error in a change of 1.63 eV, against a bar of 0.50 and 1.60 for predicting no change"}}, "known_limit": "Against 12 measured cases on GaN and SiC, ten of this method's conduction edges were within about 0.8 eV, as often high as low. MgO's was about 3 eV too low, and that of an oxide of Al and Ti 1.5 eV too high. So a change in the barrier for electrons between insulators was no better than predicting none.", "caveats": ["By our own rule, a cell is partly crystallised if its cations' strongest Bragg peak is over half a perfect crystal's. Glassy ones have 0.15 to 0.4 of it, and some lie between.", "The hybrid's gaps of these glasses can miss those of real films by about 2 eV either way. Silica's is 9.9 eV against a measured 8.9 (Afanas'ev and Stesmans, 2000), and MgO's barriers on GaN are 2.3 eV for holes and 0.1 for electrons, against a measured 1.2 and 2.8 (Supardan and colleagues, 2019)."], "quench_ps": 14.4, "partly_crystallised": false, "density_g_cm3": 2.837, "optical_permittivity_zz": 2.833, "gap_ev": {"r2scan": 3.154, "hse06": 4.114, "dielectric_dependent_pbe0": 5.811, "dielectric_dependent_pbe0_with_vibrations": 5.59}, "cations": {"Al": {"anions_around": 4.167, "median_bond_angstrom": 1.782}, "Mg": {"anions_around": 4.414, "median_bond_angstrom": 2.009}}, "largest_force_left_ev_angstrom": 0.011, "structure_from_learned_potential": {"lattice_angstrom": [[11.581, 0.0, 0.0], [0.0, 11.581, 0.0], [0.0, 0.0, 11.581]], "sites_fractional": [["O", 0.4872, 0.4849, 0.3479], ["Mg", 0.9951, 0.7683, 0.6887], ["Mg", 0.5889, 0.8662, 0.2678], ["O", 0.3113, 0.7989, 0.6579], ["Mg", 0.6749, 0.4612, 0.5305], ["O", 0.8982, 0.1547, 0.5145], ["Mg", 0.2503, 0.949, 0.6228], ["O", 0.837, 0.5723, 0.3778], ["Mg", 0.6251, 0.3488, 0.2794], ["O", 0.0633, 0.3761, 0.6392], ["O", 0.9204, 0.7377, 0.2408], ["Mg", 0.2425, 0.6072, 0.0368], ["O", 0.0546, 0.8964, 0.1424], ["O", 0.7692, 0.5994, 0.0799], ["Mg", 0.7021, 0.1872, 0.8649], ["Mg", 0.06, 0.5638, 0.8885], ["O", 0.0678, 0.919, 0.6334], ["O", 0.3273, 0.6037, 0.1824], ["O", 0.0901, 0.6853, 0.0406], ["Mg", 0.5466, 0.9825, 0.5547], ["O", 0.5174, 0.3636, 0.1455], ["Mg", 0.0857, 0.8268, 0.4715], ["O", 0.4105, 0.4428, 0.8549], ["Mg", 0.0948, 0.3569, 0.0701], ["O", 0.0071, 0.3093, 0.3507], ["O", 0.2949, 0.287, 0.6908], ["Mg", 0.5067, 0.124, 0.3662], ["Mg", 0.1059, 0.0517, 0.0865], ["Mg", 0.8366, 0.6395, 0.5377], ["O", 0.7903, 0.0432, 0.7892], ["O", 0.4736, 0.6553, 0.7207], ["Mg", 0.2849, 0.3494, 0.9196], ["Mg", 0.0852, 0.9979, 0.7925], ["Mg", 0.0539, 0.8373, 0.9658], ["Mg", 0.0003, 0.139, 0.3065], ["Mg", 0.02, 0.2786, 0.5119], ["O", 0.3333, 0.7027, 0.9277], ["O", 0.7619, 0.3873, 0.1769], ["Mg", 0.4598, 0.7057, 0.136], ["Mg", 0.0237, 0.0414, 0.529], ["O", 0.2288, 0.3612, 0.2194], ["Mg", 0.6346, 0.6806, 0.669], ["Mg", 0.7285, 0.4523, 0.8103], ["Mg", 0.316, 0.8709, 0.9393], ["O", 0.5402, 0.611, 0.0293], ["Mg", 0.1346, 0.5314, 0.5856], ["O", 0.133, 0.5207, 0.3952], ["O", 0.594, 0.8599, 0.6545], ["O", 0.8769, 0.1113, 0.1995], ["Al", 0.5309, 0.6272, 0.3848], ["O", 0.5882, 0.6994, 0.265], ["O", 0.2359, 0.9112, 0.4541], ["O", 0.618, 0.6227, 0.5071], ["O", 0.4162, 0.1092, 0.2081], ["Mg", 0.6773, 0.6971, 0.9792], ["O", 0.7955, 0.51, 0.6432], ["Al", 0.1552, 0.2211, 0.6969], ["Mg", 0.5119, 0.3156, 0.8835], ["Mg", 0.8786, 0.4719, 0.0583], ["Mg", 0.7179, 0.0579, 0.1817], ["Mg", 0.9041, 0.9114, 0.2525], ["Al", 0.365, 0.8621, 0.3936], ["Al", 0.0543, 0.7469, 0.1751], ["O", 0.0069, 0.6884, 0.5269], ["O", 0.3951, 0.7097, 0.4181], ["Mg", 0.615, 0.245, 0.6363], ["Mg", 0.4703, 0.599, 0.878], ["O", 0.4425, 0.9527, 0.861], ["Mg", 0.7323, 0.8879, 0.7392], ["O", 0.7299, 0.3495, 0.4177], ["O", 0.1046, 0.6288, 0.7381], ["Mg", 0.2554, 0.633, 0.3332], ["Mg", 0.415, 0.3995, 0.4713], ["O", 0.3799, 0.2428, 0.4075], ["O", 0.4001, 0.2217, 0.9643], ["O", 0.1549, 0.2168, 0.9902], ["Mg", 0.2768, 0.1159, 0.9414], ["Mg", 0.5785, 0.9594, 0.9683], ["Al", 0.378, 0.9733, 0.155], ["Mg", 0.8148, 0.2444, 0.1085], ["O", 0.9311, 0.7979, 0.8569], ["O", 0.0094, 0.4677, 0.1844], ["O", 0.1722, 0.8654, 0.8547], ["Mg", 0.8617, 0.1528, 0.684], ["Mg", 0.1606, 0.9369, 0.2907], ["O", 0.1299, 0.7426, 0.3102], ["O", 0.934, 0.3073, 0.0133], ["Mg", 0.916, 0.4111, 0.7132], ["O", 0.0011, 0.02, 0.9483], ["Mg", 0.3802, 0.6641, 0.585], ["O", 0.7005, 0.8569, 0.9177], ["O", 0.6596, 0.1118, 0.0275], ["Mg", 0.6361, 0.4698, 0.0676], ["Mg", 0.3882, 0.4474, 0.2068], ["O", 0.74, 0.906, 0.235], ["O", 0.6649, 0.3573, 0.9356], ["Mg", 0.8367, 0.6592, 0.8098], ["O", 0.4967, 0.9404, 0.3937], ["Mg", 0.2834, 0.2055, 0.2665], ["O", 0.1749, 0.4669, 0.9671], ["O", 0.0183, 0.1702, 0.7519], ["Mg", 0.8497, 0.9435, 0.9157], ["O", 0.2312, 0.0914, 0.7755], ["O", 0.5312, 0.3859, 0.5974], ["Mg", 0.8558, 0.4155, 0.318], ["Mg", 0.3173, 0.1797, 0.5472], ["Mg", 0.5151, 0.2019, 0.0996], ["O", 0.2711, 0.9897, 0.0485], ["O", 0.6409, 0.1744, 0.2746], ["O", 0.8119, 0.7521, 0.665], ["O", 0.4993, 0.8883, 0.11], ["O", 0.6758, 0.6146, 0.8296], ["O", 0.3191, 0.8729, 0.2491], ["O", 0.6193, 0.1271, 0.5145], ["Mg", 0.7475, 0.1824, 0.4226], ["Mg", 0.232, 0.7249, 0.7852], ["O", 0.3949, 0.0425, 0.6051], ["Mg", 0.4571, 0.8287, 0.7417], ["Mg", 0.4168, 0.0964, 0.7635], ["O", 0.0087, 0.9633, 0.3808], ["Al", 0.1041, 0.4147, 0.2919], ["O", 0.9032, 0.5066, 0.8641], ["O", 0.7776, 0.2903, 0.7296], ["O", 0.5551, 0.1886, 0.7797], ["Mg", 0.0024, 0.1904, 0.9182], ["Mg", 0.391, 0.431, 0.6916], ["O", 0.3106, 0.5125, 0.5645], ["Mg", 0.77, 0.6638, 0.2376], ["O", 0.1523, 0.1034, 0.2429], ["Mg", 0.9959, 0.6318, 0.3642], ["O", 0.146, 0.1621, 0.5501]]}, "structure_after_r2scan": {"lattice_angstrom": [[11.693, 0.244, -0.372], [0.244, 11.248, -0.266], [-0.372, -0.266, 11.787]], "sites_fractional": [["O", 0.4841, 0.4739, 0.3447], ["Mg", 0.9921, 0.773, 0.6782], ["Mg", 0.5859, 0.866, 0.278], ["O", 0.2995, 0.8011, 0.6561], ["Mg", 0.6867, 0.4516, 0.5563], ["O", 0.892, 0.1643, 0.5231], ["Mg", 0.2414, 0.9614, 0.6238], ["O", 0.8398, 0.588, 0.3606], ["Mg", 0.624, 0.3489, 0.2808], ["O", 0.0727, 0.3735, 0.6355], ["O", 0.9243, 0.739, 0.2217], ["Mg", 0.249, 0.6042, 0.0276], ["O", 0.0522, 0.8957, 0.1332], ["O", 0.7737, 0.5963, 0.0794], ["Mg", 0.6875, 0.1583, 0.8797], ["Mg", 0.0615, 0.5634, 0.8824], ["O", 0.0613, 0.9261, 0.6302], ["O", 0.3366, 0.6013, 0.1735], ["O", 0.0939, 0.6797, 0.03], ["Mg", 0.5397, 0.9895, 0.5651], ["O", 0.5212, 0.3628, 0.1306], ["Mg", 0.0919, 0.8268, 0.4675], ["O", 0.426, 0.4453, 0.8544], ["Mg", 0.1122, 0.3634, 0.0713], ["O", 0.006, 0.3164, 0.3485], ["O", 0.2905, 0.2919, 0.7108], ["Mg", 0.5035, 0.1248, 0.3747], ["Mg", 0.1067, 0.0518, 0.0837], ["Mg", 0.8366, 0.6477, 0.5189], ["O", 0.7893, 0.0465, 0.7921], ["O", 0.475, 0.6638, 0.7224], ["Mg", 0.2945, 0.3547, 0.8822], ["Mg", 0.0809, 0.0032, 0.7919], ["Mg", 0.0579, 0.8346, 0.9561], ["Mg", 0.9952, 0.1423, 0.2898], ["Mg", 0.018, 0.2787, 0.507], ["O", 0.3294, 0.6965, 0.9236], ["O", 0.7613, 0.3891, 0.1914], ["Mg", 0.4697, 0.6979, 0.1319], ["Mg", 0.014, 0.0436, 0.5224], ["O", 0.2332, 0.3601, 0.2256], ["Mg", 0.6287, 0.6831, 0.667], ["Mg", 0.7544, 0.4329, 0.8432], ["Mg", 0.3153, 0.8688, 0.9356], ["O", 0.5564, 0.6191, 0.0169], ["Mg", 0.1346, 0.5319, 0.5817], ["O", 0.1435, 0.5241, 0.3995], ["O", 0.5876, 0.8628, 0.6603], ["O", 0.8666, 0.1058, 0.1844], ["Al", 0.5328, 0.6198, 0.3862], ["O", 0.5853, 0.6918, 0.2714], ["O", 0.2356, 0.9138, 0.4548], ["O", 0.6204, 0.6132, 0.5102], ["O", 0.4108, 0.1113, 0.2113], ["Mg", 0.6973, 0.6885, 0.9601], ["O", 0.8351, 0.5159, 0.6189], ["Al", 0.1461, 0.2303, 0.6992], ["Mg", 0.5221, 0.3189, 0.913], ["Mg", 0.8913, 0.4758, 0.0942], ["Mg", 0.7096, 0.0574, 0.1864], ["Mg", 0.9025, 0.915, 0.238], ["Al", 0.3635, 0.8631, 0.3962], ["Al", 0.0552, 0.7419, 0.1629], ["O", 0.0077, 0.6965, 0.5148], ["O", 0.3964, 0.7056, 0.4195], ["Mg", 0.6104, 0.2459, 0.6529], ["Mg", 0.4696, 0.607, 0.874], ["O", 0.436, 0.9532, 0.8685], ["Mg", 0.7321, 0.8861, 0.7399], ["O", 0.7271, 0.3551, 0.4229], ["O", 0.1009, 0.6265, 0.7332], ["Mg", 0.2601, 0.6294, 0.3214], ["Mg", 0.4162, 0.4007, 0.4705], ["O", 0.371, 0.2365, 0.4209], ["O", 0.3941, 0.2196, 0.9535], ["O", 0.1452, 0.2042, 0.0098], ["Mg", 0.2678, 0.1164, 0.9476], ["Mg", 0.5713, 0.9427, 0.979], ["Al", 0.3723, 0.9687, 0.16], ["Mg", 0.8051, 0.2521, 0.0956], ["O", 0.9299, 0.7896, 0.8469], ["O", 0.0331, 0.4894, 0.1877], ["O", 0.1689, 0.8664, 0.851], ["Mg", 0.8539, 0.1571, 0.6885], ["Mg", 0.1559, 0.9336, 0.2891], ["O", 0.1323, 0.7424, 0.3008], ["O", 0.937, 0.3159, 0.032], ["Mg", 0.9242, 0.399, 0.7046], ["O", 0.998, 0.0221, 0.9408], ["Mg", 0.3767, 0.6639, 0.5837], ["O", 0.7036, 0.8586, 0.9168], ["O", 0.6377, 0.101, 0.0341], ["Mg", 0.6469, 0.4751, 0.0781], ["Mg", 0.3879, 0.4378, 0.1998], ["O", 0.7354, 0.8966, 0.2389], ["O", 0.6888, 0.3344, 0.9564], ["Mg", 0.8477, 0.6346, 0.7675], ["O", 0.4928, 0.9418, 0.4023], ["Mg", 0.2775, 0.1999, 0.2755], ["O", 0.1834, 0.4574, 0.9572], ["O", 0.0087, 0.1964, 0.7581], ["Mg", 0.8537, 0.9378, 0.9154], ["O", 0.2191, 0.0987, 0.7802], ["O", 0.5321, 0.3866, 0.5979], ["Mg", 0.8444, 0.4187, 0.338], ["Mg", 0.3122, 0.1844, 0.5586], ["Mg", 0.4988, 0.1921, 0.1007], ["O", 0.2691, 0.9857, 0.0489], ["O", 0.6329, 0.1695, 0.2892], ["O", 0.8098, 0.7583, 0.6507], ["O", 0.4951, 0.8821, 0.1181], ["O", 0.6944, 0.5992, 0.8119], ["O", 0.3168, 0.8759, 0.2532], ["O", 0.6184, 0.1275, 0.5261], ["Mg", 0.7377, 0.1852, 0.438], ["Mg", 0.2292, 0.7229, 0.7766], ["O", 0.3913, 0.0446, 0.6235], ["Mg", 0.4488, 0.8436, 0.7342], ["Mg", 0.4081, 0.1121, 0.783], ["O", 0.0057, 0.97, 0.3713], ["Al", 0.1091, 0.4149, 0.2969], ["O", 0.916, 0.4918, 0.8503], ["O", 0.7665, 0.306, 0.7152], ["O", 0.5511, 0.1955, 0.7891], ["Mg", 0.9983, 0.1999, 0.9246], ["Mg", 0.4022, 0.429, 0.6926], ["O", 0.3123, 0.5088, 0.5702], ["Mg", 0.7697, 0.6846, 0.2307], ["O", 0.1477, 0.1026, 0.2446], ["Mg", 0.9992, 0.635, 0.3493], ["O", 0.1433, 0.1559, 0.5567]]}, "run_times": ["r²SCAN and HSE06 on the channel's crystal in our DFT code (4 atoms): 11 s on 16 vCPUs (Intel Xeon).", "melt, quench and vibrations of the glass with PET-MAD, 6 runs (131 atoms): 1,140 to 2,102 s each on 4 vCPUs (AMD EPYC, Intel Xeon).", "r²SCAN relaxation of the glass in our DFT code, 6 runs (131 atoms): 103 to 447 s each on 16 vCPUs (AMD EPYC, Intel Xeon).", "levels of the glass in our DFT code, once with HSE06 and twice with dielectric-dependent PBE0, 6 runs (131 atoms): 285 to 595 s each on 16 vCPUs (AMD EPYC).", "melt and quench of the insulator on the channel with PET-MAD, 10 runs (308 atoms): 976 to 2,231 s each on 16 vCPUs (AMD EPYC, Intel Xeon).", "r²SCAN relaxation of the stack in our DFT code, 10 runs (398 atoms): 254 to 1,037 s each on 16 vCPUs (AMD EPYC, Intel Xeon)."]}